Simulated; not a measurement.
{"formula": "Ra2In2O5", "space_group": "Ima2", "property": "self-trapping of a carrier as a small polaron", "of": {"carrier": "hole"}, "method": {"name": "r²SCAN supercell at one k-point, searched from several distortions in PBEsol, with the carrier's self-interaction avoided by taking its energy from an orbital of the distorted, neutral cell and its forces from a run with a twentieth of it, and corrected for the cell's size", "program": "VASP 6.6.1, with our DFT code for the permittivities, and pydefect 0.10.1 for the correction", "known_error": "In 34 cases in oxides and halides, of which only three were free holes, it agreed with measurement on whether a carrier traps itself."}, "notes": ["The supercell has 72 atoms, and its images lie 9.5 Å apart. In that cell, at one mean-value k-point, away from Γ, VASP relaxed five starting distortions with PBEsol, and then with r²SCAN the two lowest that stayed localised. In r²SCAN, at that k-point, the undistorted cell's highest filled orbital is 85% on O and 13% on In, counting only what lies within spheres about the atoms. The hole's level is the energy of the highest filled orbital of the distorted, neutral cell.", "A starting distortion around a single atom was calculated for O, and for no other element.", "The values leave out spin–orbit coupling.", "The remaining notes are on the crystal's structure and ground state.", "Nearly all the compounds of Ra from which the hull is built are copies of like elements' compounds, so a missing competing phase is likelier than usual.", "The gap of an oxide of Zn, Cd, In or tetravalent Sn in r²SCAN is often half the real one."], "structure": {"cell": {"a": 16.945, "b": 6.203, "c": 6.092}, "sites": [["Ra", "8c", 0.1112, 0.0101, 0], ["In", "4a", 0, 0, 0.4961], ["In", "4b", 0.25, 0.5599, 0.0163], ["O", "4b", 0.25, 0.6521, 0.3433], ["O", "8c", 0.0064, 0.7459, 0.2497], ["O", "8c", 0.1366, 0.0491, 0.4784]], "relaxed_in": "r²SCAN", "starting_structure": "a guess, made by putting other elements into another crystal's structure, with its cell estimated from like compounds, by learned potentials and a fit to DFT's volumes"}, "values": {"trapping_energy_eV": 0.0}, "ground_state": {"method": "r²SCAN", "program": "our DFT code", "energy_above_hull_meV_per_atom": 10, "magnetic_order": "none"}, "notes_on_the_results": {"notes": ["A localised hole is only metastable, and costs 0.01 eV more than a free one at the valence-band top. So the trapping energy is given as 0, though that cost is within this method's error. Its level lies 0.60 eV above that edge, and the distortion costs 0.61 eV.", "55% of its orbital is on one O, with 23% in all on two more O nearby. The first O's 2 bonds to In, of 2.18 Å, lengthen by 0.07 Å, and its 4 bonds to Ra, of 2.83 to 2.93 Å, lengthen by between 0.05 and 0.09 Å.", "These energies already include pydefect's correction for the cell's small size, mostly for the ions' polarisation beyond it. It lowers the hole's energy by 0.26 eV and deepens its level by 0.52 eV, but those parts depend on the supercell, and only the totals belong to the crystal. The correction uses a high-frequency permittivity of 4.2 to 4.6 by axis, and a static permittivity of 13.5 to 16.4 by axis."]}, "run_times": {"this_property": ["Our DFT code, r²SCAN single point (18 atoms, 32 k-points): 44 s on 4 vCPUs (Intel Xeon).", "Our DFT code, r²SCAN DFPT Γ-point phonons, permittivity and Born charges with their ground state (18 atoms, 75 k-points, 192-point k-mesh for the field's response in a reduced basis): 44 min on 16 vCPUs (Intel Xeon).", "pydefect, finite-size charge corrections, 7 runs: 4 to 10 s each on 4 vCPUs (AMD EPYC), summing to 50 s."]}}